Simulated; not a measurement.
{"formula": "CaW2O2(PO4)2", "space_group": "Fddd", "property": "Bader charges", "method": {"name": "r²SCAN+U (U = 3 eV on W), with Bader's analysis of the density", "program": "our DFT code", "known_error": "In our tests on over 100 crystals, our DFT code's and VASP's mean charges of an element differed by 0.01 e in the median, and by about 0.3 e at most, in perchlorates, where our DFT code's match a calculation with all the electrons."}, "notes": ["Sites are numbered by element in the order of the structure's list, and are given only where an element's atoms differ by 0.05 e or more.", "A Bader charge is not an oxidation state: in a salt it's usually smaller, and in an alloy it also counts how the atoms share the space.", "Our own script averages the atoms' charges, and gives any maximum of the density on a bond between two like atoms of a non-metal or metalloid to those atoms.", "The values leave out spin–orbit coupling.", "The remaining notes are on the crystal's structure and ground state.", "The gap in r²SCAN+U may be too narrow, but a U on Mo or W can also open a gap in a crystal that is really a metal.", "The magnetic orders were compared without spin–orbit coupling, which is strong on W, and can change which is lowest.", "r²SCAN+U can choose the wrong magnetic order, or give one to a crystal that really has none."], "caution": "The crystal's structure or ground state is in some doubt; see the notes after the results.", "values": {"mean_charges_e": {"Ca": 1.7, "W": 2.52, "P": 3.88, "O": -1.45}, "charges_of_unlike_sites_e": {"O1": -1.13, "O2": -1.53, "O3": -1.53}, "mean_basin_volumes_Å3": {"Ca": 12.5, "W": 11.7, "P": 2.8, "O": 13.8}}, "structure": {"origin_choice": 2, "cell": {"a": 7.49, "b": 12.146, "c": 15.817}, "sites": [["Ca", "8a", 0.125, 0.125, 0.125], ["W", "16d", 0.5, 0.5, 0.5], ["P", "16g", 0.125, 0.125, 0.3289], ["O", "16g", 0.125, 0.125, 0.5403], ["O", "32h", 0.0358, 0.3617, 0.5197], ["O", "32h", 0.1012, 0.0222, 0.8643]], "relaxed_in": "r²SCAN+U (U = 3 eV on W)", "starting_structure": "a calculated one from the Alexandria database"}, "ground_state": {"method": "r²SCAN+U", "program": "our DFT code", "energy_above_hull_meV_per_atom": 34, "magnetic_order": "antiferromagnetic"}, "notes_on_the_results": {"notes": ["The remaining notes are on the crystal's structure and ground state.", "The lowest calculated mixture of competing phases rests on the fitted energy of W, with which that metal's compounds are usually off by 0.1 eV for each of its atoms, and seldom by over 0.3. Alloys and other metal-rich compounds of W are left out in r²SCAN+U, and one of them might lower the mixture."]}, "run_times": {"this_property": ["Our DFT code, r²SCAN+U single point with Bader charges (30 atoms, 108 k-points, spin-polarised): 68 s on 16 vCPUs (AMD EPYC)."]}}